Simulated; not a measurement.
{"formula": "YMnPd6", "space_group": "P4/mmm", "property": "relaxed structure and formation energy", "method": {"name": "r²SCAN", "program": "dft", "known_error": "On magnetic metals in our tests, it missed measured formation enthalpies by 0.08 eV per atom and volumes by 2% on average. Its competing phases and elements may have used any of our builds. Put on one zero, their energies agreed within 0.13 meV per atom in nine of ten, but about one magnetic run in fifty ended in another state."}, "notes": ["A learned potential took the relaxation's first steps, and DFT finished it. No distortion of lower symmetry was looked for, except any that an order of spins or orbitals brings, so the crystal may be unstable against one.", "The hull is built from a list of measured and predicted phases of these elements, in the same method. Most of those were relaxed by a learned potential and then loosely by DFT, which in a few left the potential's cell as it was.", "In our tests the cohesive energies of 22 transition metals missed by 0.4 eV per atom on average, and a compound carries its elements' errors in proportion.", "The states at the Fermi level are averaged over about 0.1 eV.", "A label such as Pd1 counts that element's sites, in the structure's order.", "The formation energy is relative to hcp Y (ferromagnetic in r²SCAN, unlike the real metal; the moments lower that metal by about 40 meV per Y atom), antiferromagnetic δ-Mn (lower in r²SCAN than its usual form) and fcc Pd (ferromagnetic in r²SCAN, unlike the real metal; the moments lower that metal by about 10 meV per Pd atom).", "Our list of phases has no other structure of this formula, so none was compared.", "r²SCAN can give a metal moments that are too large, or that the real one lacks, and can choose the wrong order."], "values": {"formation_energy_eV_per_atom": -0.6, "energy_above_hull_meV_per_atom": 23, "cohesive_energy_eV_per_atom": 4.59, "band_gap_eV": 0.0, "states_at_fermi_level_per_eV_per_atom": 0.75, "unenhanced_sommerfeld_coefficient_mJ_per_K2_per_mol_of_atoms": 1.78, "density_g_per_cm3": 10.11, "volume_Å3_per_atom": 16.06, "magnetic_order": "antiferromagnetic", "kind_of_order_is_decided_in_this_method": true, "net_moment_μB_per_formula_unit": 0.0, "dimensions_of_bonding": 3, "is_polar": false, "nearest_neighbours_Å": {"Mn–Pd": 2.75, "Pd–Pd": 2.75, "Y–Pd": 2.84}, "neighbours": {"Y": "12 Pd (4 at 2.84 and 8 at 2.90 Å) [cuboctahedron]", "Mn": "12 Pd (8 at 2.75 and 4 at 2.84 Å) [cuboctahedron]", "Pd1": "4 Y at 2.84 Å and 8 Pd at 2.90 Å [cuboctahedron]", "Pd2": "8 Pd at 2.75 Å and 4 Mn at 2.84 Å [cuboctahedron]", "Pd3": "2 Mn at 2.75 Å, 8 Pd (2 at 2.75, 4 at 2.84 and 2 at 2.90 Å) and 2 Y at 2.90 Å [cuboctahedron]"}, "shortest_distances_of_other_pairs_Å": {"Y–Mn": 3.97}, "lowest_mixture_of_other_formulas": [{"formula": "MnPd3", "space_group": "I4/mmm", "share_of_atoms": 0.5, "formation_energy_eV_per_atom": -0.364, "structure_is_from": "the Materials Project"}, {"formula": "YPd3", "space_group": "Pm-3m", "share_of_atoms": 0.5, "formation_energy_eV_per_atom": -0.883, "structure_is_from": "the Materials Project"}], "energy_above_that_mixture_meV_per_atom": 23}, "structure": {"cell": {"a": 4.023, "c": 7.936}, "sites": [["Y", "1a", 0, 0, 0], ["Mn", "1b", 0, 0, 0.5], ["Pd", "1c", 0.5, 0.5, 0], ["Pd", "1d", 0.5, 0.5, 0.5], ["Pd", "4i", 0, 0.5, 0.2636]], "relaxed_in": "r²SCAN", "before_relaxation": {"source": "a calculated one from the Alexandria database", "space_group": "P4/mmm", "cell": {"a": 4.048, "c": 8.01}, "sites": [["Y", "1a", 0, 0, 0], ["Mn", "1b", 0, 0, 0.5], ["Pd", "1c", 0.5, 0.5, 0], ["Pd", "1d", 0.5, 0.5, 0.5], ["Pd", "4i", 0, 0.5, 0.2645]]}}, "run_times": {"relaxation_and_ground_state": ["The learned potential PET-OMat, first guess at the structure, which DFT may not use (8 atoms): 9 s on 4 vCPUs (AMD EPYC).", "r²SCAN single point, 7 runs (8 atoms, spin-polarised): from 9 s (64 k-points) to 22 s (512 k-points, light settings) on 4 vCPUs, summing to 1.8 min.", "r²SCAN single point, 9 runs (spin-polarised): from 11 s (16 atoms, 200 k-points, light settings) to 60 s (32 atoms, 162 k-points) on 16 vCPUs (AMD EPYC), summing to 3.4 min.", "r²SCAN relaxation, 3 runs (spin-polarised): from 12 s (8 atoms, 294 k-points, 5 steps) to 79 s (32 atoms, 162 k-points, 4 steps) on 16 vCPUs (AMD EPYC), summing to 2.0 min.", "r²SCAN single point with band energies (16 atoms, 324 k-points, bands at 103 k-points, spin-polarised): 42 s on 16 vCPUs (AMD EPYC).", "Together these used 1.8 vCPU-hours."]}}